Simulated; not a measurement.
{"formula": "Pb2ZrTiO6", "space_group": "P4mm", "property": "phonon spectrum", "method": {"name": "harmonic phonons by finite displacements in r²SCAN", "program": "The DFT code for the forces and phonopy 4.13 for the interpolation, with our own scripts for the force constants and sums", "known_error": "In our tests of r²SCAN on insulators without moments, the highest optical frequency at Γ, without any longitudinal shift, was typically 1.3% from the measured one (91 crystals) and the entropy at 298 K 1.2% (62), with nine in ten within about 6 and 4%, but one soft polar mode was 30% too low."}, "notes": ["The force constants are from frozen waves at 10 distinct wavevectors, on a superlattice that is at least 17 Å across.", "The LO–TO splitting is from Born charges and ε∞ found by perturbation theory with r²SCAN.", "The optical frequencies at Γ are without the shift of the longitudinal modes.", "The sums over the modes are given whether or not the crystal survives to each temperature, and leave out anharmonicity and thermal expansion.", "An instability between the calculated wavevectors could be missed, as could a weak one to a uniform strain.", "The Debye temperature is that of a Debye spectrum with the same mean frequency, and can lie far from the usual one, which rests on the sound waves.", "The dispersion's lines are in the reciprocal axes of the conventional cell, and run from Γ up to the wave that doubles the primitive cell. A point with * is interpolated, which is least sure for the lowest branches, and can make a real mode imaginary. At ζ = 0 the longitudinal modes have their shift for that direction.", "The vibrations are calculated without spin–orbit coupling, which can shift them with such heavy atoms.", "The remaining notes are on the crystal's structure and ground state.", "The gap in r²SCAN is typically 20 to 30% too narrow, by our tests.", "With spin–orbit coupling a gap in r²SCAN is usually too narrow, so it needn't be nearer the real one than the gap without."], "structure": {"cell": {"a": 5.646, "c": 4.324}, "sites": [["Pb", "2c", 0.5, 0, 0], ["Zr", "1a", 0, 0, 0.4384], ["Ti", "1b", 0.5, 0.5, 0.4486], ["O", "1a", 0, 0, 0.8948], ["O", "1b", 0.5, 0.5, 0.8516], ["O", "4d", 0.2584, 0.2584, 0.3537]], "relaxed_in": "r²SCAN", "starting_structure": "a calculated one from the Materials Project"}, "values": {"has_imaginary_modes": false, "highest_frequency_cm-1": 857, "optical_frequencies_at_gamma_cm-1": [43, 43, 51, 51, 79, 83, 153, 193, 193, 194, 220, 220, 248, 248, 279, 292, 292, 355, 376, 376, 449, 505, 521, 521, 535, 711, 770], "highest_longitudinal_frequency_at_gamma_cm-1": 808, "frequencies_at_zone_boundary_cm-1": {"Z": [32, 32, 48, 48, 80, 91, 100, 124, 124, 139, 139, 174, 201, 201, 213, 265, 265, 287, 319, 319, 367, 367, 407, 446, 500, 517, 517, 622, 779, 857], "X": [35, 39, 63, 65, 71, 82, 107, 132, 145, 152, 204, 211, 213, 235, 261, 280, 281, 281, 284, 306, 347, 359, 440, 453, 498, 529, 530, 684, 728, 749], "M": [37, 54, 70, 70, 97, 97, 126, 126, 151, 170, 220, 220, 236, 236, 275, 280, 280, 285, 305, 305, 332, 356, 471, 471, 503, 503, 526, 673, 686, 743], "A": [39, 56, 56, 57, 68, 68, 79, 79, 162, 162, 164, 213, 257, 257, 264, 264, 286, 300, 320, 341, 388, 388, 409, 409, 495, 495, 560, 650, 754, 834], "R": [40, 43, 48, 54, 71, 76, 132, 149, 153, 162, 184, 191, 228, 229, 242, 248, 294, 298, 308, 348, 365, 370, 380, 383, 493, 523, 568, 646, 767, 845]}, "dispersion_cm-1": {"(ζ, 0, 0)": {"ζ = 0": [0, 0, 0, 43, 43, 51, 79, 83, 115, 153, 193, 193, 194, 220, 247, 248, 279, 292, 292, 355, 355, 376, 418, 449, 505, 521, 535, 680, 711, 770], "ζ = 1/4*": [29, 37, 40, 57, 68, 75, 89, 117, 126, 162, 181, 197, 210, 234, 246, 262, 280, 288, 288, 336, 356, 363, 429, 453, 500, 525, 532, 681, 717, 762], "ζ = 1/2": [35, 39, 63, 65, 71, 82, 107, 132, 145, 152, 204, 211, 213, 235, 261, 280, 281, 281, 284, 306, 347, 359, 440, 453, 498, 529, 530, 684, 728, 749]}, "(ζ, ζ, 0)": {"ζ = 0": [0, 0, 0, 43, 43, 51, 79, 83, 115, 153, 193, 193, 194, 220, 247, 248, 279, 292, 292, 355, 355, 376, 418, 449, 505, 521, 535, 680, 711, 770], "ζ = 1/4": [35, 47, 54, 70, 73, 81, 104, 140, 167, 167, 182, 200, 222, 231, 247, 271, 281, 286, 296, 312, 355, 357, 441, 459, 507, 513, 530, 678, 712, 753], "ζ = 1/2": [37, 54, 70, 70, 97, 97, 126, 126, 151, 170, 220, 220, 236, 236, 275, 280, 280, 285, 305, 305, 332, 356, 471, 471, 503, 503, 526, 673, 686, 743]}, "(0, 0, ζ)": {"ζ = 0": [0, 0, 0, 43, 43, 51, 51, 79, 83, 163, 193, 193, 220, 220, 226, 248, 248, 279, 292, 292, 376, 376, 445, 449, 505, 521, 521, 578, 763, 808], "ζ = 1/4*": [26, 26, 46, 46, 75, 84, 84, 94, 94, 162, 162, 176, 208, 217, 217, 255, 255, 283, 306, 306, 372, 372, 429, 446, 502, 522, 522, 608, 769, 836], "ζ = 1/2": [32, 32, 48, 48, 80, 91, 100, 124, 124, 139, 139, 174, 201, 201, 213, 265, 265, 287, 319, 319, 367, 367, 407, 446, 500, 517, 517, 622, 779, 857]}}, "density_of_states": {"bin_width_cm-1": 50, "percent_of_modes": [8, 13, 8, 10, 11, 10, 9, 5, 5, 3, 6, 2, 2, 2, 2, 3, 2, 0]}, "mean_frequency_cm-1": 292, "mean_frequency_by_element_cm-1": {"Pb": 69, "Zr": 224, "Ti": 328, "O": 372}, "debye_temperature_of_the_mean_frequency_K": 561, "widest_gap_cm-1": 22, "branch_groups": [{"branches": 24, "range_cm-1": [0, 471], "kinetic_energy_percent": {"O": 52, "Pb": 25, "Zr": 12, "Ti": 11}}, {"branches": 3, "range_cm-1": [493, 568], "kinetic_energy_percent": {"O": 95}}, {"branches": 3, "range_cm-1": [578, 857], "kinetic_energy_percent": {"O": 87, "Ti": 11}}], "zero_point_energy_meV_per_atom": 54.4, "vibrational_free_energy_meV_per_atom": {"50 K": 54, "100 K": 50, "200 K": 36, "298 K": 12, "600 K": -97, "1000 K": -299}, "vibrational_entropy_J_per_K_mol_atoms": {"50 K": 3.7, "100 K": 9.2, "200 K": 18.9, "298 K": 26.5, "600 K": 42.0, "1000 K": 54.3}, "isochoric_heat_capacity_J_per_K_mol_atoms": {"50 K": 5.5, "100 K": 10.7, "200 K": 17.3, "298 K": 20.4, "600 K": 23.5, "1000 K": 24.4}, "isochoric_specific_heat_at_298_K_J_per_g_K": 0.315, "mean_on_site_force_constant_N_per_m": {"Pb": 90, "Zr": 344, "Ti": 392, "O": 167}, "rms_displacement_along_one_axis_at_298_K_Å": {"Pb": 0.114, "Zr": 0.066, "Ti": 0.072, "O": 0.102}, "rms_displacement_along_one_axis_at_0_K_Å": {"Pb": 0.038, "Zr": 0.033, "Ti": 0.039, "O": 0.063}, "rms_displacement_by_axis_at_298_K_Å": {"Pb": {"c": 0.088, "perpendicular to c": 0.125}, "Zr": {"c": 0.07, "perpendicular to c": 0.063}, "Ti": {"c": 0.081, "perpendicular to c": 0.067}, "O": {"c": 0.099, "perpendicular to c": 0.103}}}, "ground_state": {"method": "r²SCAN", "program": "dft", "energy_above_hull_meV_per_atom": 21, "magnetic_order": "none"}, "notes_on_the_results": {"notes": ["The zone's boundary is listed only where a wave doubles the cell. The softest mode there has 95% of its kinetic energy on Pb, and moves the atoms mostly perpendicular to c. Pb moves furthest."]}, "run_times": {"this_property": ["r²SCAN single point, 15 runs (10 atoms, 128 k-points): 7 to 21 s each on 4 vCPUs (AMD EPYC), summing to 3.8 min.", "r²SCAN single point, 88 runs: from 9 s (20 atoms, 64 k-points) to 34 s (40 atoms, 32 k-points) on 16 vCPUs (AMD EPYC), summing to 29 min.", "r²SCAN DFPT permittivity and Born charges with their ground state (10 atoms, 72 k-points, further k-points of its own for the field's response): 14 s on 4 vCPUs (AMD EPYC).", "phonopy, phonon spectrum and thermal properties from given force constants (10 atoms): 2 s on 4 vCPUs (AMD EPYC).", "phonopy, phonon density of states from given force constants (10 atoms): 1 s on 4 vCPUs (AMD EPYC).", "phonopy, phonon dispersion from given force constants (10 atoms): 2 s on 4 vCPUs (AMD EPYC).", "Together these used 8.1 vCPU-hours."]}}